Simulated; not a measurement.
{"formula": "SrCuPS4", "space_group": "I-4", "property": "large polarons", "method": {"name": "r²SCAN+rVV10, by Fröhlich's model and Feynman's solution of it, from the band masses, the Born charges and the vibrations at Γ, with the response to a field in r²SCAN", "program": "dft", "known_error": "In our tests on six simple semiconductors and halides, the electrons' coupling lay within 20% of the value that follows from measurements in five (listed by Devreese, arXiv:cond-mat/0004497) and was half of it in CuCl (whose measured phonon we took from memory), and holes, edges of d or f bands and compounds of Pb, Bi or Po weren't tested."}, "notes": ["Masses are in electron masses, at the polar phonons' energy from each band edge, and α is the Fröhlich coupling. The model leaves out short-range forces, which can trap a carrier whatever its α.", "Here k is in the reciprocal vectors of the cell that is given.", "The remaining notes are on the crystal's structure and ground state.", "r²SCAN+rVV10 puts Cu's and Ag's filled d levels too high, so such a compound's gap is typically 0.6 to 1.1 eV too narrow, and can close."], "structure": {"cell": {"a": 6.572, "c": 7.772}, "sites": [["Sr", "2a", 0, 0, 0], ["Cu", "2b", 0, 0, 0.5], ["P", "2c", 0, 0.5, 0.25], ["S", "8g", 0.1543, 0.2632, 0.3672]], "relaxed_in": "r²SCAN+rVV10", "starting_structure": "a calculated one from the Alexandria database"}, "values": {"electron_frohlich_coupling": 4.04, "electron_polaron_binding_meV": 79, "electron_polaron_mass_m_e": 6.3, "hole_frohlich_coupling": null, "hole_polaron_binding_meV": null, "hole_polaron_mass_m_e": null, "mean_longitudinal_polar_phonon_meV": 19}, "ground_state": {"method": "r²SCAN+rVV10", "program": "dft", "energy_above_hull_meV_per_atom": 114, "magnetic_order": "none"}, "notes_on_the_results": {"notes": ["ε∞ is 5.24 and ε₀ is 10.3, and 1/ε∞ − 1/ε₀, as a mean over directions, is 0.0939. The longitudinal polar modes that screen most lie between 8 and 68 meV. One mean stands for them only roughly.", "Electrons, at a point near k = (0.83, 0.17, 0): the conductivity mass is 2.2, and α uses ⟨√m⟩² = 2.1. Summed over the polar modes, α is 4.04, and with a mean phonon of 19 meV the length √(ħ/2mω) is 9.8 Å. The polaron is bound by 79.4 meV, and its mass is 6.3. With the band's anisotropy, the coupling adds to the polaron's mass, to first order, as α = 4.58 would in a round band. By direction and band, the masses run from about 1.0 to 4.9 or more, so one mass stands for them only roughly.", "Holes, at the zone-boundary point k = (0.5, 0.5, 0.5): the conductivity mass is 2.8, and α uses ⟨√m⟩² = 3.3. Summed over the polar modes, α is 4.88, and with a mean phonon of 19 meV the length √(ħ/2mω) is 7.9 Å. The polaron is bound by 98.2 meV, and its mass is 14. With the band's anisotropy, the coupling adds to the polaron's mass, to first order, as α = 6.17 would in a round band. By direction and band, the masses run from about 1.2 to 6.3 or more, so one mass stands for them only roughly. The polaron's mass is unsure, since at so strong a coupling it rises steeply with any error in α, and the carrier may trap itself. None of these numbers for the holes counts as a value, since in r²SCAN+rVV10 another valley at a point near k = (0.09, 0.75, 0), or a flat stretch of the band, lies within 0.05 eV of their edge, and the model leaves that out.", "Each band within 0.12 eV of an edge is calculated out to 0.4 Å⁻¹ from it, and interpolated smoothly between the calculated directions. The conductivity mass is from the carriers' mean squared speed in those bands, by Boltzmann's weights. Their kT is set to two fifths of the phonons' energy, so that a parabolic band's current would be carried at that energy.", "For the coupling and the range of masses, a band is taken as a parabola in each direction, which understates α and the polaron's mass where it flattens further out. Where it doesn't reach the phonons' energy, the parabola is fitted where it comes nearest to that, and is rough. In the coupling, a split-off band counts by its Boltzmann factor at 300 K, or is left out if it's over 0.04 eV away and flat in some direction. A polaron's mass is the conductivity mass times the factor that Feynman's whole solution gives for the ellipsoid that best fits its band."]}, "run_times": {"this_property": ["r²SCAN+rVV10 finite-difference Γ-point phonons with their ground state (7 atoms, 96 k-points): 22 s on 16 vCPUs (AMD EPYC).", "r²SCAN DFPT permittivity and Born charges with their ground state (7 atoms, 96 k-points, further k-points of its own for the field's response): 7 s on 16 vCPUs (AMD EPYC).", "r²SCAN+rVV10 single point with band energies (7 atoms, 4×4×4 k-mesh, bands at 197 k-points): 9 s on 16 vCPUs (AMD EPYC).", "r²SCAN+rVV10 single point with band energies, 4 runs (7 atoms, 4×4×4 k-mesh): from 7 s (bands at 13 k-points) to 16 s (bands at 98 k-points) on 4 vCPUs, summing to 40 s.", "Together these used 13 vCPU-minutes."]}}